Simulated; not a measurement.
{"formula": "NdScO3", "space_group": "Pnma", "property": "the elastic constants, and the bulk, shear and Young's moduli", "method": {"name": "small strains, starting from the crystal as relaxed in r²SCAN+D3", "program": "our DFT code", "run_in": "r²SCAN+D3", "as_run": ["Our DFT code strained the relaxed crystal, in r²SCAN+D3."], "in_general": "The cell is strained slightly along each independent direction, its atoms are relaxed, and the elastic constants are read from the stresses, in the ground state's own method and magnetic order. The moduli are Hill's means for a dense polycrystal at 0 K. They say how a perfect crystal gives at first, and nothing of when it yields or breaks. Our DFT code, VASP or ABINIT gives the forces and stresses, and our own scripts fit the constants to them. Outside our DFT code they also relax the atoms, and they correct VASP's stress for its cutoff.", "caveats": ["Our PAW files hold the 4f electrons of Nd in the core, as those of a trivalent ion, so its 4f moments and levels are left out unless a method treats that shell by name."]}, "notes": ["Our DFT code strained the relaxed crystal, in r²SCAN+D3."], "values": {"bulk_modulus_in_GPa": 178, "shear_modulus_in_GPa": 90, "Young's_modulus_in_GPa": 231}, "structure": {"cell": {"a": 5.784, "b": 7.992, "c": 5.564}, "sites": [["Nd", "4c", 0.0564, 0.25, 0.4846], ["Sc", "4a", 0, 0, 0], ["O", "4c", 0.4608, 0.25, 0.6078], ["O", "8d", 0.2001, 0.5569, 0.6988]], "relaxed_in": "r²SCAN+D3", "starting_structure": "a measured one from the Crystallography Open Database"}, "notes_on_the_results": {"notes": ["Elastic constants in GPa (atoms relaxed under strains of about 1%, x along a and y in the plane of a and b): C₁₁ = 292, C₁₂ = 118, C₁₃ = 135, C₂₂ = 274, C₂₃ = 117, C₃₃ = 297, C₄₄ = 91.4, C₅₅ = 87.9, C₆₆ = 108.", "A polycrystal, by Hill's mean: bulk modulus 178 GPa, shear modulus 89.9 GPa, Young's modulus 231 GPa, Poisson's ratio 0.28."]}, "run_times": {"this_calculation": ["Our DFT code, r²SCAN+D3 relaxation in a fixed cell for the elastic constants, 6 runs (20 atoms, 72 k-points): from 16 s to 45 s (both of those: 5 steps) on 16 vCPUs, summing to 2.7 min."]}}